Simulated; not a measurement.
{"formula": "Li3MgNi3O8", "space_group": "P1", "property": "relaxed structure and formation energy", "method": {"name": "r²SCAN+U (U = 2.4 eV on Ni)", "program": "dft", "known_error": "On oxides and halides with a U in our tests, it missed measured formation enthalpies by 0.03 eV per atom and volumes by 1% on average. Its competing phases and elements may have used any of our builds. Put on one zero, their energies agreed within 0.13 meV per atom in nine of ten, but about one magnetic run in fifty ended in another state."}, "notes": ["The hull is built from a list of measured and predicted phases of these elements, in the same method. Most of those were relaxed by a learned potential and then loosely by DFT, which in a few left the potential's cell as it was.", "The energies of the metals with a U, and of O₂, F₂ and Cl₂, each have a shift that is fitted to measured formation enthalpies.", "A label such as Li1 counts that element's sites, in the structure's order.", "The formation energy is relative to bcc Li, hcp Mg, Ni's fitted energy and O₂'s fitted energy.", "The relaxed crystal is itself among the listed phases, one from the Materials Project.", "In our tests on oxides, the gap in r²SCAN with a U missed measured ones by 0.5 eV on average, and was about as often too wide as too narrow.", "r²SCAN+U can choose the wrong magnetic order, or give one to a crystal that really has none."], "caution": "Some of these results are doubtful; see the notes after them.", "structure": {"cell": {"a": 4.849, "b": 5.031, "c": 5.726, "alpha": 91.28, "beta": 90.82, "gamma": 107.38}, "sites": [["Li", "1a", 0, 0, 0], ["Li", "1a", 0.0139, 0.005, 0.4631], ["Li", "1a", 0.5249, 0.0128, 0.6885], ["Mg", "1a", 0.0167, 0.5107, 0.7216], ["Ni", "1a", 0.014, 0.5024, 0.2241], ["Ni", "1a", 0.5164, 0.5081, 0.4672], ["Ni", "1a", 0.5163, 0.5037, 0.9725], ["O", "1a", 0.2504, 0.7102, 0.9947], ["O", "1a", 0.2559, 0.7157, 0.4632], ["O", "1a", 0.2595, 0.2858, 0.236], ["O", "1a", 0.3099, 0.2907, 0.7068], ["O", "1a", 0.7436, 0.7459, 0.6999], ["O", "1a", 0.7513, 0.7097, 0.227], ["O", "1a", 0.7735, 0.297, 0.4551], ["O", "1a", 0.7803, 0.2948, 0.978]], "relaxed_in": "r²SCAN+U (U = 2.4 eV on Ni)", "before_relaxation": {"source": "a calculated one from the Materials Project", "space_group": "P1", "cell": {"a": 4.849, "b": 5.005, "c": 5.721, "alpha": 91.01, "beta": 90.78, "gamma": 107.68}, "sites": [["Li", "1a", 0, 0, 0], ["Li", "1a", 0.0026, 0.0018, 0.4635], ["Li", "1a", 0.5133, 0.0082, 0.7053], ["Mg", "1a", 0.0087, 0.5078, 0.7222], ["Ni", "1a", 0.0058, 0.5011, 0.2247], ["Ni", "1a", 0.5079, 0.5058, 0.4684], ["Ni", "1a", 0.5087, 0.5026, 0.9732], ["O", "1a", 0.2454, 0.7111, 0.9929], ["O", "1a", 0.2484, 0.7156, 0.4633], ["O", "1a", 0.2515, 0.2838, 0.2369], ["O", "1a", 0.2999, 0.2874, 0.7107], ["O", "1a", 0.7363, 0.7437, 0.7017], ["O", "1a", 0.7435, 0.7088, 0.2264], ["O", "1a", 0.7645, 0.2932, 0.4563], ["O", "1a", 0.7699, 0.2912, 0.9788]]}}, "values": {"formation_energy_eV_per_atom": -1.555, "energy_above_hull_meV_per_atom": 73, "band_gap_eV": 0.73, "gap_is_direct": false, "least_direct_gap_eV": 0.8, "density_g_per_cm3": 4.35, "volume_Å3_per_atom": 8.88, "magnetic_order": "ferromagnetic", "kind_of_order_is_decided_in_this_method": false, "net_moment_μB_per_formula_unit": 1.0, "dimensions_of_bonding": 3, "is_polar": true, "nearest_neighbours_Å": {"Ni–O": 1.84, "Li–O": 1.95, "Mg–O": 1.98}, "neighbours": {"Li1": "6 O at 2.06 to 2.47 Å [LiO₆ octahedron, uneven bonds, angles 82 to 103°]", "Li2": "6 O at 2.06 to 2.17 Å [LiO₆ octahedron, angles 80 to 101°]", "Li3": "6 O at 1.95 to 2.48 Å [LiO₆ octahedron, uneven bonds, angles 80 to 102°]", "Mg": "6 O at 1.98 to 2.05 Å [MgO₆ octahedron, angles 81 to 100°]", "Ni1 and Ni2": "6 O at 1.84 to 1.91 Å [NiO₆ octahedron, angles 83 to 96°]", "Ni3": "6 O at 1.88 to 2.11 Å [NiO₆ octahedron, uneven bonds, angles 80 to 99°]", "O1": "2 Ni at 1.88 and 1.89 Å, 1 Mg at 1.98 Å and 2 Li at 2.16 and 2.48 Å", "O2, O7 and O8": "2 Ni at 1.86 to 1.89 Å, 1 Mg at 2.00 to 2.01 Å and 2 Li at 2.07 to 2.25 Å", "O3": "3 Ni (1 at 1.84, 1 at 1.90 and 1 at 2.08 Å) and 2 Li at 2.06 Å", "O4": "2 Ni at 1.88 and 1.93 Å, 3 Li (1 at 1.98, 1 at 2.17 and 1 at 2.47 Å) and 1 Mg at 2.05 Å", "O5": "2 Ni at 1.88 and 2.11 Å, 3 Li (1 at 1.95, 1 at 2.09 and 1 at 2.24 Å) and 1 Mg at 2.03 Å", "O6": "3 Ni (1 at 1.87, 1 at 1.91 and 1 at 1.92 Å) and 2 Li at 2.09 Å"}, "shortest_distances_of_other_pairs_Å": {"Li–Li": 2.65, "Ni–Ni": 2.78, "Li–Ni": 2.79, "Mg–Ni": 2.81, "Li–Mg": 2.9}, "lowest_mixture_of_other_formulas": [{"formula": "Li2NiO3", "space_group": "C2/m", "share_of_atoms": 0.5, "formation_energy_eV_per_atom": -1.604, "structure_is_from": "the Materials Project"}, {"formula": "Mg4Ni3O8", "space_group": "I4/mmm", "share_of_atoms": 0.25, "formation_energy_eV_per_atom": -2.152, "structure_is_from": "our own calculations"}, {"formula": "LiNi2O4", "space_group": "P4_332", "share_of_atoms": 0.233, "formation_energy_eV_per_atom": -1.234, "structure_is_from": "the Materials Project"}, {"formula": "O2", "share_of_atoms": 0.017}], "energy_above_that_mixture_meV_per_atom": 73}, "notes_on_the_results": {"notes": ["DFT reaches this structure both by itself and after a learned potential has taken the relaxation's first steps. No distortion of lower symmetry was looked for, except any that an order of spins or orbitals brings, so the crystal may be unstable against one.", "The lowest orders that were compared lie within 1 meV per magnetic atom of each other, so in this method the crystal would order only below about 10 K, if at all, unless other pairs of spins couple more strongly.", "Through their 6 O, Li1 and Li2 each share edges with 4 Li, 2 Mg and 4 Ni, and corners with 6 Ni. Through its 6 O, Li3 shares edges with 4 Li, 2 Mg and 4 Ni, and corners with 2 Mg and 4 Ni. Through its 6 O, Mg shares edges with 6 Li and 6 Ni, and corners with 2 Li. Through its 6 O, Ni1 shares edges with 4 Li, 2 Mg and 4 Ni, and corners with 4 Li. Through their 6 O, Ni2 and Ni3 each share edges with 4 Li, 2 Mg and 4 Ni, and corners with 6 Li.", "Another structure of this formula, one from the Materials Project in space group P2/m, lies 11 meV per atom above the crystal.", "The magnetic order is undecided, since the lowest states are too close to rank with confidence.", "The gap depends on the order: in r²SCAN+U and on the same k-points, another state, with opposed spins and no net moment, has a gap that is 0.06 eV wider.", "Occupations of the d shells' natural orbitals, out of 1 for each spin, with U = 2.4 eV on Ni: Ni1, 1.00 × 2, 0.99, 0.54, 0.53 in both spins; Ni2, majority 1.00 × 2, 0.99, 0.54, 0.53 and minority 1.00 × 3, 0.53, 0.52; Ni3, majority 1.00 × 2, 0.99 × 2, 0.60 and minority 1.00, 0.99 × 2, 0.36, 0.24.", "The electrons with a U may settle in several states, and this is the lowest that a search found in this cell.", "The band gap is indirect, from a point near k = (0.23, −0.22, 0) to the zone-boundary point k = (0.5, −0.5, 0). Both edges of the gap belong to the majority spin. The least direct gap within one spin lies at the zone-boundary point k = (0.5, −0.5, 0). Here k is in the reciprocal axes of the conventional cell."]}, "run_times": {"relaxation_and_ground_state": ["The learned potential PET-OMat, first guess at the structure, which DFT may not use (15 atoms): 12 s on 4 vCPUs (AMD EPYC).", "r²SCAN+U single point, 9 runs (15 atoms): from 25 s (90 k-points, light settings) to 82 s (64 k-points, spin-polarised) on 4 vCPUs (Intel Xeon), summing to 7.6 min.", "r²SCAN+U single point, 17 runs (spin-polarised): from 10 s (15 atoms, 90 k-points, light settings) to 91 s (30 atoms, 160 k-points) on 16 vCPUs (Intel Xeon), summing to 9.2 min.", "r²SCAN+U search for the lowest filling of the orbitals, 4 runs (15 atoms, 3×3×3 k-mesh, spin-polarised, light settings): 50 s to 3.2 min each on 4 vCPUs (Intel Xeon), summing to 7.0 min.", "r²SCAN+U relaxation, 3 runs (15 atoms, spin-polarised): from 23 s (64 k-points, 6 steps) to 84 s (144 k-points, 11 steps) on 16 vCPUs (Intel Xeon), summing to 2.9 min.", "r²SCAN+U single point with band energies, 3 runs (15 atoms, 320 k-points, spin-polarised): from 45 s (bands at 15 k-points) to 80 s (bands at 60 k-points) on 16 vCPUs (Intel Xeon), summing to 3.2 min.", "Together these used 5.1 vCPU-hours."]}}